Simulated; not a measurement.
{"formula": "Ba2ScO3F", "space_group": "P4/nmm", "property": "orbital make-up of the electronic states", "method": {"name": "r²SCAN, with Löwdin's projections of the states", "program": "our DFT code", "known_error": "In our tests on 61 crystals, our DFT code and VASP agreed within 0.05 eV on a centre and 1 point on a share nine times in ten, but another choice of orbitals often changes a share by 10 to 60% of itself, and typically moves a centre by 0.1 eV, or by 0.3 for an early metal's d and 0.7 for a metal's p."}, "notes": ["Our DFT code projects the states on free atoms' orbitals, made orthogonal by Löwdin's method, and our own script averages over energy, so counts and shares are approximate.", "A shell's centre is the mean energy of the middle 80% of its filled states, over all its element's atoms, and its marks are the means around their 10% and 90% points. Its count includes its share of the bonds, so a formally empty shell has one too.", "What a shell has below the lowest energy that is counted, as in the 2s bands of N, O and F, is left out, so its count can be short.", "Energies are from the valence-band top, and states are counted down to −12 eV, or −17 for Ba 5p. A shell may have gaps between its marks, so its centre is a mean and needn't be a level. Weight in a distant band can pull a mark far out, and the centre too.", "The shares of the highest filled and the lowest empty state are means over any states that are degenerate with them. Those within 0.3 eV can differ, since a flatter band nearby can outweigh that state.", "The rest of the states lies in shells that aren't named, such as most elements' outer s, or in no orbital, as between the atoms. Most metals' empty p shells aren't projected on, so their neighbours' counts and shares take in part of that weight.", "The empty d shell of Ba is projected on for the shares, and not for the counts.", "The d shells of Ba and Sc are wide enough to take in part of the neighbours' states, so their weight in the filled states can be too high.", "These states are calculated without spin–orbit coupling, which would split Ba 5p.", "The remaining notes are on the crystal's structure and ground state.", "The gap in r²SCAN is typically 20 to 30% too narrow, by our tests."], "structure": {"origin_choice": 2, "cell": {"a": 4.137, "c": 13.693}, "sites": [["Ba", "2c", 0.25, 0.25, 0.1037], ["Ba", "2c", 0.25, 0.25, 0.3792], ["Sc", "2c", 0.25, 0.25, 0.7648], ["O", "2c", 0.25, 0.25, 0.9106], ["O", "4f", 0.75, 0.25, 0.2568], ["F", "2c", 0.25, 0.25, 0.5791]], "relaxed_in": "r²SCAN", "starting_structure": "a calculated one from the Open Quantum Materials Database"}, "values": {"filled_shells": {"Ba 5p": {"electrons_per_atom": 5.9, "centre_eV": -10.81, "lower_mark_eV": -11.2, "upper_mark_eV": -10.0}, "Sc 3d": {"electrons_per_atom": 1.3, "centre_eV": -1.82, "lower_mark_eV": -4.3, "upper_mark_eV": -0.9}, "O 2p": {"electrons_per_atom": 5.2, "centre_eV": -1.27, "lower_mark_eV": -2.4, "upper_mark_eV": -0.4}, "F 2p": {"electrons_per_atom": 5.8, "centre_eV": -3.95, "lower_mark_eV": -4.2, "upper_mark_eV": -3.5}}, "shares_within_0.3_eV_of_the_valence_band_top_percent": {"O 2p": 93, "Ba 5d": 4, "Sc 3d": 1, "the rest": 3}, "shares_within_0.3_eV_of_the_conduction_band_bottom_percent": {"Ba 5d": 90, "O 2p": 2, "Sc 3d": 2, "the rest": 6}, "shares_of_the_highest_filled_state_percent": {"O 2p": 95, "Ba 5d": 4, "the rest": 1}, "shares_of_the_lowest_empty_state_percent": {"Ba 5d": 94, "O 2p": 1, "the rest": 5}}, "ground_state": {"method": "r²SCAN", "program": "our DFT code", "energy_above_hull_meV_per_atom": 0, "magnetic_order": "none"}, "notes_on_the_results": {"notes": ["The highest energy at which Ba 5p holds most of the states is −10.39 eV, and the next band begins 6.10 eV above that."]}, "run_times": {"this_property": ["Our DFT code, r²SCAN single point with density of states, 2 runs (14 atoms, 108 k-points, 784-point k-mesh for the density of states): 18 to 20 s each on 16 vCPUs (AMD EPYC).", "Of these, the runs added for the analysis of the shells (methods run: r²SCAN) used 5.3 vCPU-minutes.", "Of these, the runs added for the analysis of the band edges (methods run: r²SCAN) used 4.8 vCPU-minutes.", "A calculation may also rest on runs that weren't added for it."]}}